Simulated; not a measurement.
{"formula": "In2Sn3Br8", "space_group": "C2/m", "property": "effective masses", "method": {"name": "r²SCAN+rVV10 without spin–orbit coupling or phonons, as the bare bands' conductivity masses, averaged over each edge's carriers at 300 K", "program": "The DFT code and BoltzTraP2 26.3.1", "known_error": "In our tests against HSE06 with spin–orbit coupling, r²SCAN's mean masses were 8% off for the electrons of 12 semiconductors and 13% off for the holes of nine, which were mostly too light."}, "notes": ["A carrier's mass is the harmonic mean over directions.", "The distance to the next band is the least at one k-point, among the states within 0.1 eV of the edge.", "Spin–orbit coupling on its heavy atoms can change the masses markedly.", "Coordinates of k are in the reciprocal axes of the conventional cell.", "The remaining notes are on the crystal's structure and ground state.", "The gap of a halide in r²SCAN+rVV10 is typically 25 to 35% too narrow, by our tests."], "caution": "The crystal's structure or ground state is in some doubt; see the notes after the results.", "structure": {"cell": {"a": 14.432, "b": 7.937, "c": 8.073, "beta": 89.76}, "sites": [["In", "4i", 0.2804, 0, 0.9772], ["Sn", "2a", 0, 0, 0], ["Sn", "4h", 0, 0.2368, 0.5], ["Br", "4i", 0.1395, 0, 0.2725], ["Br", "4i", 0.3849, 0, 0.6076], ["Br", "8j", 0.1091, 0.2517, 0.8068]], "relaxed_in": "r²SCAN+rVV10", "starting_structure": "a calculated one from the Alexandria database"}, "values": {"electron_mass_mₑ": 0.45, "electron_masses_by_direction_mₑ": {"at 23° from [101]": 0.27, "along b": 0.61, "at 8° from [10−1]": 0.81}, "electron_density_of_states_mass_mₑ": 0.74, "effective_density_of_conduction_states_at_300_K_per_cm3": 1.6e+19, "conduction_bottom_at": "near k = (0, 0.13, 0)", "distance_to_the_next_conduction_band_eV": 0.02, "hole_mass_mₑ": 0.77, "hole_masses_by_direction_mₑ": {"at 19° from a": 0.39, "at 19° from the normal to the ab plane": 0.9, "along b": 4.7}, "hole_density_of_states_mass_mₑ": 1.8, "effective_density_of_valence_states_at_300_K_per_cm3": 5.9e+19, "valence_top_at": "near k = (0, 0.13, 0)", "distance_to_the_next_valence_band_eV": 0.51}, "ground_state": {"method": "r²SCAN+rVV10", "program": "dft", "energy_above_hull_meV_per_atom": 72, "magnetic_order": "none"}, "notes_on_the_results": {"notes": ["The remaining notes are on the crystal's structure and ground state.", "The crystal's relaxation moved far from the starting structure."]}, "run_times": {"this_property": ["r²SCAN+rVV10 single point with band energies, 6 runs (13 atoms, 3×3×3 k-mesh): from 7 s (bands at 37 k-points) to 57 s (bands at 320 k-points) on 16 vCPUs, summing to 2.8 min.", "r²SCAN+rVV10 single point with band energies (13 atoms, 3×3×3 k-mesh, bands at 2 k-points): 18 s on 4 vCPUs (Intel Xeon).", "BoltzTraP2, band interpolation and Boltzmann transport (13 atoms, 5 bands, 775 irreducible k-points): 19 s on 4 vCPUs (AMD EPYC).", "Together these used 48 vCPU-minutes."]}}